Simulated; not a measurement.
{"material": "amorphous Ti₅₄Sr₂₂Zr₁₅Hf₉ oxide", "family": "amorphous high-κ oxides", "design": {"base": "Ti", "second": "Zr", "second_percent": 15, "third": "Hf", "third_percent": 9, "fourth": "Sr", "fourth_percent": 22, "nitrogen": 0}, "nominal_atomic_percent": {"Hf": 3.24, "O": 64.03, "Sr": 7.91, "Ti": 19.42, "Zr": 5.4}, "method": "One cell of this glass, which learned potentials quenched from the melt and DFT then relaxed. One cell's values scatter about the glass's. Springs kept the hot anions from pairing. So fast a quench leaves more disorder than a real glass has, and the composition may really crystallise or unmix. VASP then calculated the cells in r²SCAN+rVV10 at one k-point, without spin. A cell counts as relaxed if no force is over 0.15 eV/Å. A learned potential proposes how the ions follow a strain or a field, and directions in which it slides are pinned. That can leave one cell's modulus a fifth too high. The moduli are Voigt's averages, an upper bound. Neighbours are counted within 1.32 times the cation's usual distance to its three nearest anions, and their means are over the cations. The mean bond length averages each kind of bond's median. The formation energy is from the elements' crystals and molecules, whose runs had their own cutoff and k-meshes, with no correction. The electrons' responses are plain r²SCAN's. The spectrum is of independent electrons on a finer mesh, with the empty bands raised by HSE06's shift. Tauc's line is fitted where α is 30,000 to 200,000 per cm, and no gap is given where it ends well below the cells' lowest transitions. The index is at 633 nm, from ε∞ in a finite field, with that spectrum's dispersion.", "check_against_measurements": {"summary": "Against measurements on dense films and bulk glasses of oxides and oxynitrides, this method's mean error, and its root-mean-square error in a change, were: density 1% low and 5% (45 cases); Young's modulus 18% low and 21% (29 cases); index 1% high and 3% (34 cases); dielectric constant κ 3% low and 37% (76 cases); Tauc gap 13% low and 23% (31 cases, and 1 with no value). Over amorphous materials of all sorts, they were 1% high and 2% for 50 bond lengths, and 1% high and 13% for 53 coordination numbers. No formation energy or thermal conductivity was compared.", "properties": {"density": {"bar": "met", "least_change_taken_as_resolved": "12%"}, "Young's modulus": {"bar": "missed, with an error in a change of 21% (23% among films), against a bar of 11% and 64% for predicting no change", "least_change_taken_as_resolved": "26%"}, "refractive index": {"bar": "missed, with an error in a change of 4.1% among films, against a bar of 3.5% and 19% for predicting no change", "least_change_taken_as_resolved": "7%"}, "dielectric constant κ": {"bar": "missed, with an error in a change of 37% (45% among films), against a bar of 15% and 90% for predicting no change", "least_change_taken_as_resolved": "57%"}, "Tauc gap": {"bar": "missed, with an error in a change of 23%, against a bar of 9% and 39% for predicting no change", "least_change_taken_as_resolved": "26%"}, "mean bond length": {"bar": "missed, with an error in a change of 2.7% among films, against a bar of 2% and 22% for predicting no change", "least_change_taken_as_resolved": "4%"}, "mean coordination number": {"bar": "missed, with an error in a change of 13% (15% among films), against a bar of 10% and 69% for predicting no change", "least_change_taken_as_resolved": "17%"}}}, "atoms_in_the_cell": {"Hf": 3, "O": 64, "Sr": 8, "Ti": 20, "Zr": 5}, "density_g_per_cm3": 4.814, "youngs_modulus_gpa": 92.805, "mean_coordination": 6.306, "mean_bond_length_angstrom": 2.16, "formation_energy_ev_per_atom": -3.459, "static_dielectric_constant": 25.021, "refractive_index": 2.17, "tauc_gap_ev": 4.4, "bulk_modulus_gpa": 82.938, "shear_modulus_gpa": 35.327, "electronic_dielectric_constant": 4.493, "hse06_gap_between_levels_at_gamma_ev": 4.492, "failures": [], "structure_from_the_learned_potential": {"cubic_cell_side_angstrom": 10.861, "positions_angstrom": {"Hf": [[7.435, 2.342, 5.294], [6.731, 6.143, 2.494], [10.481, 9.651, 6.273]], "O": [[4.41, 9.168, 9.831], [2.538, 4.366, 0.95], [9.712, 0.583, 7.048], [3.443, 1.767, 0.344], [5.663, 3.451, 5.67], [8.211, 4.165, 6.002], [7.85, 7.558, 3.525], [0.519, 9.377, 2.554], [10.44, 10.369, 0.017], [3.936, 8.29, 5.031], [3.803, 6.779, 10.572], [10.699, 5.621, 0.394], [5.942, 10.118, 7.379], [5.359, 4.549, 1.863], [1.981, 3.099, 8.541], [10.173, 3.229, 7.593], [5.552, 0.645, 9.647], [8.896, 5.702, 8.755], [9.194, 8.147, 9.563], [8.242, 0.911, 0.466], [1.124, 8.025, 10.227], [1.705, 1.665, 2.783], [0.508, 4.345, 3.165], [7.339, 1.922, 7.487], [7.867, 10.645, 9.139], [4.578, 4.006, 9.832], [0.071, 5.239, 5.711], [1.243, 3.027, 5.744], [8.5, 9.172, 6.872], [7.755, 5.921, 0.617], [10.48, 7.148, 3.776], [3.627, 1.417, 5.697], [4.409, 1.809, 2.722], [2.467, 7.897, 1.588], [4.46, 10.192, 1.321], [2.964, 3.609, 3.996], [2.938, 10.378, 3.568], [2.683, 5.063, 6.403], [6.829, 2.565, 3.433], [8.356, 4.995, 3.17], [9.626, 8.058, 1.094], [3.011, 0.573, 8.697], [8.507, 9.968, 2.094], [6.814, 7.89, 8.452], [1.264, 8.885, 5.389], [5.15, 6.441, 6.686], [2.717, 7.712, 7.474], [10.479, 7.647, 7.21], [0.039, 2.605, 0.941], [8.309, 3.1, 9.653], [2.128, 10.546, 0.476], [7.226, 0.339, 5.331], [7.892, 6.598, 6.141], [6.902, 9.091, 0.05], [2.439, 6.422, 4.301], [5.383, 7.536, 1.861], [5.86, 5.539, 4.251], [9.423, 2.171, 4.697], [9.576, 9.7, 4.457], [0.831, 0.64, 5.394], [1.336, 5.932, 8.937], [6.243, 2.443, 0.432], [0.927, 9.737, 7.993], [6.595, 4.553, 7.907]], "Sr": [[4.303, 2.679, 7.777], [5.899, 6.016, 9.688], [10.281, 0.694, 2.846], [6.417, 8.496, 5.437], [8.651, 3.561, 1.245], [6.461, 0.464, 2.183], [0.71, 1.278, 9.563], [3.156, 10.071, 6.673]], "Ti": [[9.325, 6.632, 10.766], [8.641, 9.714, 0.244], [3.464, 6.799, 6.074], [8.425, 4.017, 8.078], [6.453, 5.198, 6.172], [3.223, 0.54, 2.103], [6.18, 9.514, 9.234], [9.434, 8.513, 3.087], [8.581, 7.566, 7.911], [10.499, 1.978, 6.101], [0.841, 9.283, 0.728], [3.816, 0.166, 10.169], [1.578, 4.844, 4.643], [7.606, 0.084, 7.161], [2.275, 1.805, 4.725], [1.325, 3.325, 1.903], [4.159, 8.27, 0.813], [7.275, 1.542, 9.948], [1.081, 7.967, 8.321], [4.57, 3.285, 0.514]], "Zr": [[1.089, 4.442, 7.599], [9.255, 5.843, 4.698], [1.936, 6.116, 0.002], [5.019, 3.596, 3.666], [2.122, 8.452, 3.738]]}}, "structure_relaxed_by_dft": {"cubic_cell_side_angstrom": 10.822, "positions_angstrom": {"Hf": [[7.452, 2.342, 5.233], [6.721, 6.132, 2.493], [10.459, 9.619, 6.262]], "O": [[4.35, 9.163, 9.779], [2.552, 4.343, 0.943], [9.695, 0.589, 7.04], [3.44, 1.772, 0.392], [5.669, 3.422, 5.619], [8.191, 4.18, 5.936], [7.875, 7.494, 3.55], [0.521, 9.356, 2.539], [10.361, 10.358, 0.033], [3.941, 8.275, 5.002], [3.841, 6.757, 10.546], [10.706, 5.593, 0.416], [5.922, 10.134, 7.351], [5.344, 4.567, 1.851], [1.908, 3.085, 8.5], [10.119, 3.213, 7.537], [5.512, 0.64, 9.654], [8.851, 5.665, 8.746], [9.116, 8.119, 9.552], [8.163, 0.894, 0.565], [1.128, 8.003, 10.174], [1.653, 1.679, 2.737], [0.513, 4.318, 3.14], [7.405, 1.979, 7.389], [7.828, 10.642, 9.124], [4.523, 4.022, 9.77], [0.095, 5.216, 5.68], [1.266, 2.998, 5.682], [8.476, 9.165, 6.873], [7.738, 5.902, 0.633], [10.505, 7.096, 3.728], [3.656, 1.403, 5.689], [4.355, 1.748, 2.815], [2.459, 7.842, 1.573], [4.404, 10.134, 1.358], [2.987, 3.591, 3.99], [2.852, 10.409, 3.629], [2.685, 5.038, 6.394], [6.821, 2.536, 3.366], [8.321, 4.953, 3.171], [9.645, 8.022, 1.068], [2.99, 0.632, 8.645], [8.454, 9.855, 2.092], [6.774, 7.886, 8.406], [1.264, 8.807, 5.389], [5.149, 6.422, 6.673], [2.729, 7.687, 7.435], [10.437, 7.615, 7.199], [10.803, 2.588, 0.89], [8.266, 3.061, 9.648], [2.097, 10.517, 0.449], [7.224, 0.335, 5.296], [7.87, 6.595, 6.147], [6.827, 9.061, 0.051], [2.466, 6.389, 4.274], [5.379, 7.548, 1.928], [5.845, 5.531, 4.249], [9.431, 2.148, 4.642], [9.565, 9.666, 4.442], [0.872, 0.605, 5.422], [1.357, 5.922, 8.911], [6.177, 2.466, 0.465], [0.936, 9.712, 7.971], [6.565, 4.502, 7.86]], "Sr": [[4.222, 2.748, 7.702], [5.917, 5.978, 9.63], [10.189, 0.698, 2.738], [6.425, 8.509, 5.406], [8.543, 3.508, 1.287], [6.413, 0.369, 2.27], [0.587, 1.253, 9.418], [3.167, 10.043, 6.66]], "Ti": [[9.314, 6.567, 10.715], [8.586, 9.621, 0.227], [3.478, 6.77, 6.041], [8.367, 3.931, 8.047], [6.445, 5.187, 6.121], [3.182, 0.539, 2.106], [6.114, 9.509, 9.183], [9.453, 8.471, 3.076], [8.532, 7.527, 7.879], [10.509, 1.963, 6.051], [0.806, 9.251, 0.708], [3.747, 0.186, 10.124], [1.599, 4.806, 4.605], [7.617, 0.116, 7.144], [2.317, 1.735, 4.674], [1.273, 3.31, 1.842], [4.165, 8.236, 0.829], [7.209, 1.53, 10.01], [1.099, 7.929, 8.28], [4.497, 3.335, 0.507]], "Zr": [[1.055, 4.46, 7.557], [9.236, 5.824, 4.672], [1.962, 6.108, 0.017], [5.015, 3.577, 3.647], [2.111, 8.413, 3.732]]}}, "run_times": ["melt and quench on the learned potential PET-MAD-S 1.6 (with VASP's single points, to correct its pressure), 6 runs (97 to 103 atoms): 6,710 to 7,670 s each on 4 vCPUs (AMD EPYC).", "r²SCAN+rVV10 relaxation in VASP, 6 runs (97 to 103 atoms): 359 to 2,051 s each on 16 vCPUs (AMD EPYC, Intel Xeon).", "r²SCAN response to a field in VASP, 4 runs (97 to 100 atoms): 945 to 2,311 s each on 16 vCPUs (AMD EPYC, Intel Xeon).", "r²SCAN+rVV10 force constants in VASP, 4 runs (97 to 100 atoms): 783 to 1,167 s each on 16 vCPUs (AMD EPYC, Intel Xeon).", "r²SCAN+rVV10 elastic constants in VASP, 6 runs (97 to 103 atoms): 1,172 to 2,139 s each on 16 vCPUs (AMD EPYC, Intel Xeon).", "HSE06 levels in VASP, 4 runs (97 to 100 atoms): 304 to 682 s each on 16 vCPUs (AMD EPYC).", "r²SCAN optical spectrum in VASP, 4 runs (97 to 100 atoms): 961 to 1,418 s each on 16 vCPUs (AMD EPYC)."]}